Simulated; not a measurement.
{"formula": "Li2PbGeO4", "space_group": "Pmn2_1", "property": "orbital make-up of the electronic states", "method": {"name": "r²SCAN, with Löwdin's projections of the states", "program": "our DFT code", "known_error": "In our tests on 61 crystals, our DFT code and VASP agreed within 0.05 eV on a centre and 1 point on a share nine times in ten, but another choice of orbitals often changes a share by 10 to 60% of itself, and typically moves a centre by 0.1 eV, or by 0.3 for an early metal's d and 0.7 for a metal's p."}, "notes": ["Our DFT code projects the states on free atoms' orbitals, made orthogonal by Löwdin's method, and our own script averages over energy, so counts and shares are approximate.", "A shell's centre is the mean energy of the middle 80% of its filled states, over all its element's atoms, and its marks are the means around their 10% and 90% points. Its count includes its share of the bonds, so a formally empty shell has one too.", "What a shell has below the lowest energy that is counted, as in the 2s bands of N, O and F, is left out, so its count can be short.", "Energies are from the valence-band top, and states are counted down to −12 eV, or −17 for Pb 6s and Ge 4s. A shell may have gaps between its marks, so its centre is a mean and needn't be a level. Weight in a distant band can pull a mark far out, and the centre too.", "The shares of the highest filled and the lowest empty state are means over any states that are degenerate with them. Those within 0.3 eV can differ, since a flatter band nearby can outweigh that state.", "The rest of the states lies in shells that aren't named, such as most elements' outer s, or in no orbital, as between the atoms. Most metals' empty p shells aren't projected on, so their neighbours' counts and shares take in part of that weight.", "These states are calculated without spin–orbit coupling, which would split Pb 6p.", "The remaining notes are on the crystal's structure and ground state.", "The gap in r²SCAN is typically 20 to 30% too narrow, by our tests.", "With spin–orbit coupling a gap in r²SCAN is usually too narrow, so it needn't be nearer the real one than the gap without."], "values": {"filled_shells": {"Pb 6s": {"electrons_per_atom": 1.7, "centre_eV": -5.65, "lower_mark_eV": -7.8, "upper_mark_eV": -0.4}, "Pb 6p": {"electrons_per_atom": 1.0, "centre_eV": -3.0, "lower_mark_eV": -4.9, "upper_mark_eV": -0.9}, "Ge 4s": {"electrons_per_atom": 0.5, "centre_eV": -7.05, "lower_mark_eV": -7.9, "upper_mark_eV": -6.0}, "Ge 4p": {"electrons_per_atom": 1.0, "centre_eV": -4.16, "lower_mark_eV": -5.2, "upper_mark_eV": -3.0}, "O 2p": {"electrons_per_atom": 5.1, "centre_eV": -2.58, "lower_mark_eV": -5.4, "upper_mark_eV": -1.1}}, "shares_within_0.3_eV_of_the_valence_band_top_percent": {"O 2p": 69, "Pb 6s": 21, "Pb 6p": 7, "the rest": 2}, "shares_within_0.3_eV_of_the_conduction_band_bottom_percent": {"Pb 6p": 57, "O 2p": 13, "Ge 4s": 4, "Ge 4p": 1, "Pb 6s": 1, "the rest": 23}, "shares_of_the_highest_filled_state_percent": {"O 2p": 72, "Pb 6s": 20, "Pb 6p": 6, "the rest": 2}, "shares_of_the_lowest_empty_state_percent": {"Pb 6p": 57, "O 2p": 11, "Ge 4s": 3, "Ge 4p": 1, "Pb 6s": 1, "the rest": 27}}, "structure": {"cell": {"a": 7.419, "b": 5.066, "c": 5.32}, "sites": [["Li", "4b", 0.2466, 0.1839, 0], ["Pb", "2a", 0, 0.2614, 0.4686], ["Ge", "2a", 0, 0.7156, 0.0113], ["O", "2a", 0, 0.3654, 0.0329], ["O", "2a", 0, 0.8107, 0.3332], ["O", "4b", 0.1904, 0.8365, 0.8539]], "relaxed_in": "r²SCAN", "starting_structure": "a calculated one from the Alexandria database"}, "ground_state": {"method": "r²SCAN", "program": "our DFT code", "energy_above_hull_meV_per_atom": 25, "magnetic_order": "none"}, "run_times": {"this_property": ["Our DFT code, r²SCAN single point with density of states (16 atoms, 100 k-points, 968-point k-mesh for the density of states): 34 s on 16 vCPUs (Intel Xeon)."]}}